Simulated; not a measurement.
{"formula": "Ba5Nb4O15", "space_group": "P-3m1", "property": "relaxed structure and ground state", "method": {"name": "r²SCANh", "program": "dft", "in_general": "The crystal is relaxed with density functional theory in a plane-wave PAW code, using r²SCANh, a hybrid of r²SCAN with a tenth of exact exchange, with spin. DFT starts from a learned potential's guess (PET-MAD or PET-OMat) where that lies near the starting structure, and from the starting structure too where the guess goes far. A few collinear magnetic orders are tried wherever a moment survives, and the relaxation keeps the starting symmetry unless such an order lowers it. All this is at 0 K, for perfectly ordered crystals, without zero-point energy, spin–orbit coupling, a Hubbard U or long-range dispersion forces. Here r²SCAN relaxes each crystal first and searches its magnetic orders. r²SCANh then relaxes it again on a coarser k-mesh, and its energy is corrected to the usual mesh by the change that r²SCAN shows between the two. That leaves an error of about 2 meV per atom in an insulator, and up to 20 in a metal. Where both functionals give a crystal no moments and a gap of over 0.15 eV, and r²SCAN shows that the coarser mesh displaces its structure, that is corrected in the same way."}, "structure": {"cell": {"a": 5.797, "c": 11.797}, "sites": [["Ba", "1a", 0, 0, 0], ["Ba", "2d", "1/3", "2/3", 0.2083], ["Ba", "2d", "1/3", "2/3", 0.5706], ["Nb", "2c", 0, 0, 0.3166], ["Nb", "2d", "1/3", "2/3", 0.8949], ["O", "3e", 0.5, 0, 0], ["O", "6i", 0.1632, 0.8368, 0.3867], ["O", "6i", 0.1698, 0.8302, 0.8084]], "relaxed_in": "r²SCANh", "starting_structure": "a measured one from the Crystallography Open Database", "before_relaxation": {"space_group": "P-3m1", "cell": {"a": 5.795, "c": 11.788}, "sites": [["Ba", "1a", 0, 0, 0], ["Ba", "2d", "1/3", "2/3", 0.2086], ["Ba", "2d", "1/3", "2/3", 0.5728], ["Nb", "2c", 0, 0, 0.3187], ["Nb", "2d", "1/3", "2/3", 0.8959], ["O", "3e", 0.5, 0, 0], ["O", "6i", 0.163, 0.837, 0.3858], ["O", "6i", 0.1707, 0.8293, 0.8065]]}}, "values": {"volume_Å3_per_atom": 14.31, "density_g_per_cm3": 6.28, "formation_energy_eV_per_atom": -3.222, "band_gap_eV": 4.05, "least_direct_gap_eV": 4.07, "magnetic_order": "none"}, "measured": ["Measured at 298 K: a = 5.795 Å and c = 11.788 Å (Hojamberdiev et al., Dalton Transactions, 2016; COD 7039788). The relaxed volume is 0.1% larger. In the measured cell, the relaxed fractional coordinates put every atom within 0.03 Å of its measured place."], "notes_on_the_results": {"notes": ["Relaxed Ba₅Nb₄O₁₅: space group P-3m1, 24 atoms in the primitive cell, 14.31 Å³ per atom, 6.28 g/cm³", "Neighbours: Ba1 and Ba2 have 12 O at 2.71 to 2.97 Å [BaO₁₂ cuboctahedron]. Ba3 has 12 O (3 at 2.76, 6 at 2.94 and 3 at 3.25 Å) [BaO₁₂ anticuboctahedron]. Nb1 has 6 O (3 at 1.84 and 3 at 2.26 Å) [NbO₆ octahedron, uneven bonds, angles 82 to 101°]. Nb2 has 6 O (3 at 1.93 and 3 at 2.08 Å) [NbO₆ octahedron, angles 88 to 95°]. O1 has 2 Nb at 2.08 Å (180° apart) and 4 Ba (2 at 2.90 and 2 at 2.97 Å). O2 has 1 Nb at 1.84 Å and 4 Ba (1 at 2.71, 1 at 2.76 and 2 at 2.94 Å). O3 has 2 Nb at 1.93 and 2.26 Å (171° apart) and 4 Ba (1 at 2.83, 2 at 2.91 and 1 at 3.25 Å). The shortest Ba–Nb distance is 3.56 Å and Ba–Ba 3.74 Å.", "Formation energy: −3.222 eV per atom, from bcc Ba (space group Im-3m), bcc Nb (space group Im-3m) and O₂ molecules.", "Magnetism: no moments.", "r²SCAN had relaxed the crystal to 14.41 Å³ per atom.", "Band gap (r²SCANh): 4.05 eV, indirect, from A to Γ. At their nearest, the two edges' k-points lie 0.27 Å⁻¹ apart. The least direct gap is 4.07 eV, at Γ. On this structure r²SCAN's gap is 3.26 eV, and its least direct gap is 3.28 eV."]}, "run_times": {"this_calculation": ["r²SCAN single point, 2 runs (24 atoms): 4 s (9 k-points) and 34 s (36 k-points, spin-polarised) on 4 vCPUs.", "r²SCAN single point, 2 runs (24 atoms, 196 k-points): 5 to 16 s each on 16 vCPUs.", "r²SCAN relaxation (24 atoms, 36 k-points, 5 steps): 11 s on 16 vCPUs (AMD EPYC).", "r²SCANh relaxation (24 atoms, 9 k-points, 7 steps): 97 s on 16 vCPUs (AMD EPYC).", "r²SCAN single point with band energies, 2 runs (24 atoms, 36 k-points): 7 s (bands at 46 k-points) and 8 s (bands at 24 k-points) on 16 vCPUs.", "r²SCANh single point with band energies (24 atoms, 36 k-points, bands at 2 k-points): 91 s on 16 vCPUs (AMD EPYC).", "Together these used 65 vCPU-minutes."]}}